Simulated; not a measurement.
{"material": "ScIr₂ on 4H-SiC(0001)", "family": "contacts to silicon carbide", "design": {"semiconductor": "4H-SiC", "face": "(0001)", "contact": "ScIr2"}, "name": "ScIr₂ on 4H-SiC(0001)", "semiconductor": "4H-SiC", "semiconductor_face": "(0001)", "contact": "ScIr2", "contact_structure": "relaxed from COD 2310175", "contact_space_group": "Fd-3m", "spin": "none, so any magnetic order is left out", "terminating_element": null, "segregated_element": null, "method": "Periodic cells of alternating semiconductor and contact, each with two interfaces and its own orientation of the contact, which takes the strain. The learned potential PET-MAD chose each cell's endings and arrangement. Our DFT code then relaxed all but the semiconductor's middle in r²SCAN (PAW, 480 eV). A barrier joins r²SCAN's Fermi level to the bulk's HSE06 band edges through the electrostatic potential in that middle, with spin–orbit coupling in the valence edge. It is the named face's, and the interface energy is the mean of that face's and the opposite one's. The interface energy is against the bulk semiconductor and the strained contact, whose strain energy is the learned potential's, at the chemical potentials given, which are in the middle of any range that is left free, and against the pure element for any added atoms. That with no reservoir has each cell at the potentials that favour it least, of those that the two crystals allow. A relaxation has settled once its forces are under 0.12 eV/Å and the next step promises under 0.03 eV, or once they are under 0.35 eV/Å and two steps have gained under 0.03 eV.", "check_against_measurements": {"summary": "This method failed its comparison with measurements on such contacts. Against 8 published barriers of cleanly laid or reacted contacts on bare 6H-SiC, it was 0.39 eV off (root mean square), and 0.18 eV too high on average. Seven more, on oxygen-covered 3C-SiC, were 0.71 eV too low. Over all 15, the difference between two contacts was 0.51 eV off, which is worse than the 0.41 eV of predicting none, and had the right sign in only 12 of 23 pairs that differ by 0.2 eV or more. Most compounds, and interface energies, are unchecked. The calculated gaps are 0.11 to 0.14 eV under the measured ones in Hara's thesis (Kyoto University). So these values are this method's, and aren't known to be a real contact's.", "properties": {}}, "notes": ["with one cell, the barrier is that of the arrangement found, and another search could give a different one", "on this polar face the barrier is rough, as the potential's slope in the semiconductor's middle is followed in a straight line to the face", "every interface is clean and at 0 K; the search lets the outer 3 to 4 Å of each crystal mix, which for a reactive metal can take up most or all of the contact, as that may be only 11 Å thick", "the search is short and can miss the lowest arrangement, and the barriers have no image lowering or band bending", "the k-mesh is shifted to leave out the zone's centre, so states at a band's very edge aren't sampled; a negative barrier means that the Fermi level lies in the band, and its size is rough", "VASP supplied the band edges' small steps from the k-mesh to the true extrema, and the spin–orbit shift", "the search could add or remove outer atoms, so the element that meets the contact needn't be the one that usually ends this face"], "electron_barrier_eV": 1.46, "hole_barrier_eV": 1.68, "hse06_band_gap_eV": 3.14, "interface_energy_J_per_m2": 0.76, "interface_energy_with_no_reservoir_J_per_m2": 1.4, "values_are": "means over the cells", "cells_without_a_result": 0, "barrier_standard_error_eV": 0.27, "barrier_standard_error_is": "from the 0.27 eV by which such a contact's cells usually scatter", "chemical_potentials_against_the_elements_eV": {"Si": -0.36, "C": -0.36, "Sc": -1.24, "Ir": -0.62}, "cells": [{"contact_face": "(111)", "contact_strains_percent": [2.4, 2.4], "area_angstrom2": 24.6, "formula": "C24Ir12Sc7Si26", "electron_barrier_eV": 1.46, "hole_barrier_eV": 1.68, "interface_energy_J_per_m2": 0.76, "rough_electron_barrier_at_the_opposite_face_eV": 1.51, "k_mesh": [6, 6, 1], "largest_force_eV_per_angstrom": 0.207, "relaxation_settled": true, "thickest_mixed_layer_angstrom": 0.0, "contact_atoms": 19, "contact_atoms_over_3.6_angstrom_from_the_semiconductors": 12, "structure_from_the_learned_potential": {"lattice_angstrom": [[0.0, 5.327, 0.0], [-4.614, -2.664, 0.0], [1.568, 0.904, 34.607]], "species": ["Sc", "Ir", "Ir", "Ir", "Sc", "Si", "Si", "C", "C", "C", "Si", "Si", "Si", "C", "C", "C", "Si", "Si", "Si", "C", "C", "C", "Si", "Si", "Si", "C", "C", "C", "Si", "Si", "Si", "C", "C", "C", "Si", "Si", "Si", "C", "C", "C", "Si", "Si", "Si", "C", "C", "C", "Si", "Si", "Si", "C", "C", "C", "Si", "Si", "Si", "Ir", "Sc", "Sc", "Ir", "Ir", "Ir", "Sc", "Ir", "Sc", "Ir", "Ir", "Ir", "Sc", "Ir"], "cartesian_positions_angstrom": [[-3.086, 1.725, -13.198], [-0.569, 0.326, -11.442], [-0.973, 2.981, -11.441], [-3.08, -0.666, -11.434], [-3.077, 1.772, -10.192], [-0.004, 1.772, -9.717], [-1.535, -0.891, -9.699], [-3.076, 1.774, -7.895], [-4.614, -0.89, -7.869], [-1.538, 4.438, -7.854], [-3.075, 3.51, -7.245], [-4.58, 0.907, -7.246], [-1.573, 0.905, -7.246], [-1.535, 0.888, -5.352], [-3.077, -1.774, -5.351], [-4.614, 0.885, -5.351], [-4.614, -0.889, -4.722], [-1.538, 4.439, -4.724], [-3.076, 1.775, -4.724], [-4.614, -0.888, -2.836], [-1.538, 4.44, -2.836], [-3.076, 1.776, -2.836], [-3.076, 0.0, -2.205], [0.0, 0.0, -2.205], [-1.538, 2.664, -2.205], [-3.076, 0.0, -0.312], [0.0, 0.0, -0.312], [-1.538, 2.664, -0.312], [-4.614, -0.888, 0.312], [-1.538, 4.44, 0.312], [-3.076, 1.776, 0.312], [-4.614, -0.888, 2.199], [-1.538, 4.44, 2.199], [-3.076, 1.776, 2.199], [-1.538, 0.888, 2.83], [-3.076, -1.776, 2.83], [-4.614, 0.888, 2.83], [-1.532, 0.884, 4.728], [-3.082, -1.777, 4.728], [-4.612, 0.895, 4.728], [-4.616, -0.872, 5.35], [-1.549, 4.43, 5.35], [-3.061, 1.772, 5.35], [-3.049, 1.77, 7.244], [-1.557, 4.425, 7.244], [-0.004, 1.805, 7.244], [-4.613, 2.666, 7.755], [-3.075, 0.003, 7.904], [-1.537, 2.666, 7.941], [-4.613, 2.663, 9.557], [-3.076, 0.001, 9.858], [-1.538, 2.665, 9.958], [-4.559, -1.043, 10.453], [-1.431, -0.762, 10.453], [-3.235, 1.808, 10.454], [-0.003, 0.007, 12.441], [-1.537, 2.664, 12.542], [-3.074, 0.002, 13.311], [-3.109, 2.855, 14.726], [-0.58, 3.923, 14.726], [-0.923, 1.205, 14.734], [-3.055, -0.019, 16.387], [-1.543, 2.686, 16.797], [-4.592, 2.629, 17.347], [-2.106, 1.175, 18.874], [-4.575, 0.104, 18.892], [-2.427, 3.84, 18.966], [-4.585, 2.619, 20.452], [-3.054, 0.033, 21.015]]}, "structure_relaxed_in_r2scan": {"lattice_angstrom": [[0.0, 5.327, 0.0], [-4.614, -2.664, 0.0], [1.51, 0.825, 34.56]], "species": ["Sc", "Ir", "Ir", "Ir", "Sc", "Si", "Si", "C", "C", "C", "Si", "Si", "Si", "C", "C", "C", "Si", "Si", "Si", "C", "C", "C", "Si", "Si", "Si", "C", "C", "C", "Si", "Si", "Si", "C", "C", "C", "Si", "Si", "Si", "C", "C", "C", "Si", "Si", "Si", "C", "C", "C", "Si", "Si", "Si", "C", "C", "C", "Si", "Si", "Si", "Ir", "Sc", "Sc", "Ir", "Ir", "Ir", "Sc", "Ir", "Sc", "Ir", "Ir", "Ir", "Sc", "Ir"], "cartesian_positions_angstrom": [[-3.064, 1.773, -13.149], [-0.632, 0.348, -11.519], [-0.933, 3.017, -11.418], [-3.075, -0.739, -11.423], [-3.087, 1.77, -10.192], [-0.028, 1.731, -9.716], [-1.515, -0.856, -9.691], [-3.076, 1.774, -7.891], [-4.612, -0.888, -7.866], [-1.538, 4.443, -7.85], [-3.076, 3.515, -7.249], [-4.584, 0.906, -7.248], [-1.568, 0.908, -7.244], [-1.539, 0.888, -5.348], [-3.076, -1.774, -5.351], [-4.617, 0.884, -5.351], [-4.614, -0.89, -4.724], [-1.539, 4.439, -4.725], [-3.079, 1.776, -4.724], [-4.614, -0.888, -2.836], [-1.538, 4.44, -2.836], [-3.076, 1.776, -2.836], [-3.076, 0.0, -2.205], [0.0, 0.0, -2.205], [-1.538, 2.664, -2.205], [-3.076, 0.0, -0.312], [0.0, 0.0, -0.312], [-1.538, 2.664, -0.312], [-4.614, -0.888, 0.312], [-1.538, 4.44, 0.312], [-3.076, 1.776, 0.312], [-4.614, -0.888, 2.199], [-1.538, 4.44, 2.199], [-3.076, 1.776, 2.199], [-1.538, 0.888, 2.83], [-3.076, -1.776, 2.83], [-4.614, 0.888, 2.83], [-1.535, 0.88, 4.725], [-3.084, -1.778, 4.725], [-4.612, 0.893, 4.725], [-4.62, -0.875, 5.346], [-1.549, 4.426, 5.346], [-3.062, 1.772, 5.347], [-3.053, 1.772, 7.237], [-1.55, 4.426, 7.236], [-0.006, 1.799, 7.236], [-4.612, 2.666, 7.762], [-3.074, -0.0, 7.884], [-1.536, 2.666, 7.932], [-4.612, 2.666, 9.568], [-3.072, -0.0, 9.804], [-1.538, 2.662, 9.937], [-4.548, -1.02, 10.437], [-1.451, -0.766, 10.437], [-3.224, 1.786, 10.437], [-0.001, -0.015, 12.444], [-1.532, 2.662, 12.458], [-3.066, -0.002, 13.262], [-3.08, 2.843, 14.7], [-0.586, 3.906, 14.712], [-0.909, 1.222, 14.704], [-3.062, -0.005, 16.337], [-1.551, 2.678, 16.796], [-4.598, 2.648, 17.293], [-2.165, 1.206, 18.855], [-4.574, 0.049, 18.852], [-2.395, 3.876, 18.91], [-4.603, 2.603, 20.446], [-3.074, 0.019, 20.956]]}}], "notes_on_the_results": {"notes": ["the search could add or remove atoms at the chemical potentials given, as if from a reservoir, and the interface energy includes what that gained; had the two crystals been their only source, with pure elements left over, the same cells would give 1.40 J/m², or less if those elements reacted in turn"]}, "run_times": ["structure search with the learned potential PET-MAD (69 atoms): 405 s on 16 vCPUs (AMD EPYC).", "r²SCAN relaxation in our DFT code (69 atoms): 141 s on 16 vCPUs (Intel Xeon).", "r²SCAN single point in our DFT code (69 atoms): 192 s on 16 vCPUs (Intel Xeon)."]}